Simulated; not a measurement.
{"series": "The hops that limit the travel of guests between the sites in zinc-blende GaAs, at the charge -1", "what_changes": "the guest", "about": "These values are gathered from the members' own records, and the series may have further members that aren't given here. A pair of members is compared in the methods that have both. The methods disagree on it if two put it in opposite orders, each by more than any stated margin, and it's otherwise too close to tell if one is within that margin. Signs are counted likewise. A percentage is null where the mean size is within the margin. Agreement between methods doesn't show that they're right.", "quantities": [{"quantity": "the migration volume, in Å³", "methods_and_checks": ["Plane-wave PAW DFT, from supercells' stresses, with each method on its own lattice. This kind missed its check against measurements. The main methods missed five measured migration volumes, all small, by 93% of their mean size on average. Only one was in a host with a gap, germanium, where r²SCAN has the right sign but over twice the size. No saddle's anisotropy was checked. A migration volume can depend on the supercell's size, mostly in oxides and Ge. In r²SCAN a larger supercell changed 13 of 77 migration volumes by over 10% and 0.5 Å³, with a median of 19% among those. Ten of them were among the 32 in oxides, and two among the five in Ge."], "members": [{"member": "an interstitial B", "note": "The atom that moves most is Ga.", "r²SCAN": 1.9, "HSE06": 2.2, "PBEsol": 2.6}, {"member": "an interstitial Br", "r²SCAN": 5.6, "HSE06": 5.6, "PBEsol": 6.6}, {"member": "an interstitial Cl", "r²SCAN": 3.0, "HSE06": 2.8, "PBEsol": 3.0}, {"member": "an interstitial F", "r²SCAN": 0.9, "HSE06": 1.0, "PBEsol": 1.0}, {"member": "an interstitial H", "r²SCAN": 0.2, "HSE06": -0.1, "PBEsol": 0.8}, {"member": "an interstitial N", "r²SCAN": 3.1, "HSE06": 3.5, "PBEsol": 5.2}, {"member": "an interstitial P", "r²SCAN": 1.2, "HSE06": 1.4, "PBEsol": 3.3}], "agreement": {"margin": 0.7, "all methods": {"on_each_member's_sign": {"agree": 6, "disagree": 0, "too_close_to_tell": 1}, "on_each_pair's_order": {"agree": 15, "disagree": 0, "too_close_to_tell": 6}}, "HSE06 against r²SCAN": {"on_each_member's_sign": {"agree": 6, "disagree": 0, "too_close_to_tell": 1}, "on_each_pair's_order": {"agree": 16, "disagree": 0, "too_close_to_tell": 5}, "mean_difference": 0.0714, "mean_absolute_difference_as_percent_of_the_mean_size": 9.4, "mean_absolute_difference_in_changes_between_members_as_percent_of_their_mean_size": 14.7}, "PBEsol against r²SCAN": {"on_each_member's_sign": {"agree": 6, "disagree": 0, "too_close_to_tell": 1}, "on_each_pair's_order": {"agree": 15, "disagree": 0, "too_close_to_tell": 6}, "mean_difference": 0.943, "mean_absolute_difference_as_percent_of_the_mean_size": 41.5, "mean_absolute_difference_in_changes_between_members_as_percent_of_their_mean_size": 47.8}}}]}